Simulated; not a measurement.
{"formula": "CaCuGe2", "space_group": "Cmcm", "property": "plasma frequency and Fermi velocity", "method": {"name": "r²SCAN", "program": "The DFT code and BoltzTraP2 26.3.1", "known_error": "In our tests on 28 metals, its plasma frequencies missed the measured ones by 13% in the median and were mostly too high, most of all in the magnets Fe and FeSn, at 1.7 and 2.6 times the measured."}, "notes": ["BoltzTraP2 interpolated the bands from 4368 irreducible k-points. The sums over the Fermi surface are at 300 K, without spin–orbit coupling. The plasma frequency is Drude's, unscreened. All electrons are taken to have one mean free path λ, which isn't calculated. Correlations that make electrons heavier are left out."], "structure": {"cell": {"a": 4.239, "b": 17.847, "c": 4.03}, "sites": [["Ca", "4c", 0, 0.106, 0.25], ["Cu", "4c", 0, 0.328, 0.25], ["Ge", "4c", 0, 0.4603, 0.25], ["Ge", "4c", 0, 0.7514, 0.25]], "relaxed_in": "r²SCAN", "starting_structure": "a calculated one from the Alexandria database"}, "values": {"plasma_frequency_eV": 4.87, "rms_fermi_velocity_1e5_m_per_s": 7.87, "resistivity_times_mean_free_path_1e-16_ohm_m2": 17.6, "lowest_plasma_frequency_eV": 1.98, "highest_plasma_frequency_eV": 5.83, "resistivity_times_mean_free_path_along_best_axis_1e-16_ohm_m2": 12.6, "resistivity_times_mean_free_path_along_worst_axis_1e-16_ohm_m2": 74.4}, "ground_state": {"method": "r²SCAN", "program": "dft", "energy_above_hull_meV_per_atom": 21, "magnetic_order": "none"}, "notes_on_the_results": {"notes": ["The plasma frequency is 5.83 eV along c, 5.76 along a and 1.98 along b, with a root mean square of 4.87. On their own k-mesh, these sums have 0.28 states per eV and atom at the Fermi level.", "The resistivity times λ is 12.6 × 10⁻¹⁶ Ω m² along a, 12.8 along c and 74.4 along b, with a harmonic mean of 17.6."]}, "run_times": {"this_property": ["r²SCAN single point with band energies (8 atoms, 270 k-points, bands at 102 k-points): 20 s on 4 vCPUs (AMD EPYC).", "r²SCAN single point with band energies, 10 runs (8 atoms, 270 k-points): from 11 s (bands at 600 k-points) to 35 s (bands at 1,456 k-points) on 16 vCPUs (AMD EPYC), summing to 3.6 min.", "BoltzTraP2, band interpolation and Boltzmann transport, 4 runs (8 atoms, 4 bands): from 7 s (102 irreducible k-points) to 15 s (1,573 irreducible k-points) on 4 vCPUs, summing to 38 s.", "BoltzTraP2, band interpolation and Boltzmann transport (8 atoms, 4 bands, 4,368 irreducible k-points): 61 s on 32 vCPUs (Intel Xeon).", "Together these used 94 vCPU-minutes."]}}